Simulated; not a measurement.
{"reaction": "[MoOF₂(OH)(H₂O)₂] + e⁻ ⇌ [MoF₂(OH)₃(H₂O)]⁻", "what": "Reduction of Mo(V) with 2 × fluoride, at a net charge of 0, to Mo(IV), with no proton", "ligand": {"name": "fluoride", "as_a_neutral_molecule": "HF", "SMILES_without_its_movable_protons,_and_with_its_donors_numbered": "[F-:1]"}, "about": "An equilibrium in water at 25 °C and infinite dilution, of the sort that decides what wet etches, cleans and polishes dissolve and keep in solution. A complex here has one central atom, and is given in its lowest form found, with whatever number of bound waters that has. Ions and ligands are crossed to fill series, so many of these species would really precipitate, polymerise or react further, or form too slowly to be seen, and none of that is considered.", "series": ["Reduction of M(V) with 2 × fluoride, at a net charge of 0, to M(IV), with no proton", "Reduction of Mo(V) with 2 × L, at a net charge of 0, to Mo(IV), with no proton", "Reduction of Mo(V) with n × fluoride, at a net charge of 0, to Mo(IV), with no proton", "Reduction of Mo(V) with 2 × fluoride, at a net charge of q, to Mo(IV), with no proton"], "method": {"solvent": "There are two models of the water, both inside a continuum. The fuller one gives each solute 12 explicit outer waters, beyond any that are bound to its centre. The other has no outer waters. The continuum has no hydrogen bonds, and hydrates small or highly charged ions too weakly, so without outer waters a reaction that neutralises charge is often too favourable by many powers of ten.", "structures": "The learned potential OrbMol-v2, with a cheap continuum and corrections from DFT, searched the number of bound waters, the donors, the protons' places, the shape and the conformation. The lowest forms were then relaxed in B3LYP-D4 by PySCF, in C-PCM water with SMD's radii, with def2-SVP on H to F, def2-TZVP on heavier atoms (less the main groups' f functions), and diffuse functions on N, chalcogens and halogens. They were ranked by their free energy in ωB97M-V, the main method, less 8 kJ/mol for each bound water, which is our estimate of its gain from outer waters. The lowest was given outer waters, as were any close second and any likely form with one or two more bound waters, which may last only among outer ones. The lowest of those was then taken, by that method and the potential's vibrations, or by DFT's own where those were in doubt. It's used in every method. The model with no outer waters uses the form from which that cluster was begun, which needn't be its own lowest. Except under its clusters, a species is described below as it is with no outer waters.", "outer_waters": "The learned potential searched about 250 arrangements of the outer waters on that form, and B3LYP-D4 relaxed the whole of the likeliest cluster in which the solute keeps its protons and ligands. Its vibrations are from one-sided differences of DFT's forces, less the potential's estimate of their anharmonic error. A solute X has the chemical potential of X(H₂O)₁₂, less that of (H₂O)₁₂ at a twelfth of the liquid's concentration. One minimum so stands for the liquid's many arrangements. Bound waters may come off as it relaxes, which leaves more than 12 outer ones, and those further ones are subtracted at water's own chemical potential. The solute's conformation isn't searched again among the waters, so it may keep an inner hydrogen bond that they would really open. A free ligand, or an ion with only water's ligands, usually has the mean of two or three independent searches. Any CCSD(T) value with outer waters is ωB97M-V's, plus what CCSD(T) changes in the reaction without them, in which each proton is for this counted as H₃O⁺ less H₂O. There is none if a species has another form among the waters.", "free_energies": "All methods share the terms for nuclear motion: a rigid rotor with B3LYP-D4's unscaled harmonic vibrations, from differences of its forces, with Grimme's free-rotor entropy for modes under about 100 cm⁻¹. Small imaginary wavenumbers, which waters' nearly free turns often give, count as real. The terms include the spin's multiplicity and the symmetry number, which for a complex and its clusters is that of its donors on the nearest ideal polyhedron, halved if it's chiral and its ligand isn't. A linear complex has the whole molecule's, if that is larger. Other forms, conformers and orbital degeneracy aren't counted. Solutes are at 1 mol/L, and water is the pure liquid.", "stand_ins": "So it searched again, with a closed-shell element standing in for the centre, for the outer waters of [MoOF₂(OH)(H₂O)₂], and for the forms and outer waters of [MoF₂(OH)₃(H₂O)]⁻. DFT relaxed both results with the real element, and the second was taken if it was clearly lower or a new form.", "energies": "Final energies are single points by PySCF, in the def2-TZVPD basis with density fitting, in SMD's continuum of water at 25 °C, with SMD18's radii for Br and I and at least 2 Å for each metal. Elements past Kr have def2's scalar-relativistic core potentials, and there is no other relativity, no spin–orbit coupling and no counterpoise correction. The second continuum is C-PCM, with 1.2 times the van der Waals radii (1.32 Å for H, and at least 2.4 Å for metals) and no surface tensions. The values in a vacuum are on the same structures. There most ions with two or more negative charges don't bind their last electrons, which only the basis holds in. Open shells are unrestricted. Several fillings of the centre's open shell were tried where its levels lie close.", "water": "With outer waters, a water molecule's chemical potential is the step from (H₂O)₁₂ to (H₂O)₁₃, by the means of about 16 searches of each. Without them, it's that of one molecule in the continuum, at 55.34 mol/L.", "protons": "With outer waters, the proton's chemical potential is calculated, as the step from (H₂O)₁₂ to H⁺(H₂O)₁₂. Without them it isn't calculated: its hydration free energy is −1112.5 kJ/mol, which Tissandier and colleagues derived from measurements (as given by Kelly, Cramer and Truhlar, J. Phys. Chem. B 111, 408).", "electrons": "The electron is at the standard hydrogen electrode, with H₂ gas at 1 bar calculated in the same method.", "properties": "Charges, spins and Wiberg's bond orders are of ωB97M-V's orbitals in SMD, in intrinsic atomic orbitals that are built on the free atoms' Hartree–Fock orbitals. The frontier levels are that calculation's too, where the lowest empty one is often a diffuse state, and the dipole is about the centre of mass.", "tests": "Of 464 species that were searched again with twice the starts, 13 came out over 14 kJ/mol lower with outer waters, which is 2.5 powers of ten in a constant, and 13 as much higher. The largest fall was 25 kJ/mol. Of 925 searches of outer waters on ions that had several, 1 ended over 25 kJ/mol above their middle one, or the lower of two. Such a stray is left out, but wouldn't be noticed in a complex with a ligand, which nearly always has only one. In 189 reactions with no outer waters, ωB97M-V/def2-QZVPPD was 2.9 kJ/mol from the main method on average (4.2% of their free energies' mean size). In 189 reactions with no outer waters, ωB97M-V by Psi4 was 0.9 kJ/mol from the main method on average (1.3% of their free energies' mean size).", "runs": "The runs below include those on rival forms, whose warnings needn't apply to the forms that are used."}, "doubts": ["Some of these results are doubtful; see the notes after them."], "results": [{"model": "with 12 outer waters", "equation": "[MoOF₂(OH)(H₂O)₂] + e⁻ ⇌ [MoF₂(OH)₃(H₂O)]⁻", "known_error": "Against 76 potentials that were measured, or follow from measured constants, ωB97M-V's values with 12 outer waters were 0.20 V off on average (34% of their mean size), with a mean error of +0.12. The other methods' average misses were: PBE0-D3(BJ) 0.19, r²SCAN-D4 0.31, CCSD(T) 0.08 (on 12). Between like-charged cases that differ only in the ion or the ligand, the 104 changes were off by 35% of their measured mean size, and 96% of the 83 of 0.2 V or more had the right sign. Within one oxidation state, the 46 changes were off by 14% of their measured mean size, and 100% of the 35 of 0.2 V or more had the right sign. The check of ωB97M-V, whose marks were 0.3 V, 50% and 85%, was passed. For the 5 with this case's charges, the mean error was +0.05, with a standard deviation of 0.33. Too few have this ion or this ligand to give an error for those.", "scatter": "Independent searches of one solute's outer waters scatter by about 6 kJ/mol, which here is a standard deviation of about 0.08 in the value.", "standard potential against the hydrogen electrode, in V": {"ωB97M-V": -0.45, "PBE0-D3(BJ)": -0.52, "r²SCAN-D4": -0.75}, "agreement": "The 3 methods agree in sign, and span 0.30, or 67% of ωB97M-V's value. They share the structures and the model of the water, whose errors aren't in that spread."}, {"model": "with no outer waters", "equation": "[MoOF₂(OH)(H₂O)₂] + e⁻ ⇌ [MoF₂(OH)₃(H₂O)]⁻", "known_error": "Against 76 potentials that were measured, or follow from measured constants, ωB97M-V's values with no outer waters were 0.47 V off on average (83% of their mean size), with a mean error of +0.43. The other methods' average misses were: PBE0-D3(BJ) 0.36, r²SCAN-D4 0.27, LC-ωPBE-D3(BJ) 0.44, CCSD(T) 0.29 (on 12). Between like-charged cases that differ only in the ion or the ligand, the 104 changes were off by 29% of their measured mean size, and 99% of the 83 of 0.2 V or more had the right sign. Within one oxidation state, the 46 changes were off by 18% of their measured mean size, and 100% of the 35 of 0.2 V or more had the right sign. The check of ωB97M-V, whose marks were 0.3 V, 50% and 85%, was missed. For the 5 with this case's charges, the mean error was +0.32, with a standard deviation of 0.23. Too few have this ion or this ligand to give an error for those.", "standard potential against the hydrogen electrode, in V": {"ωB97M-V": -0.35, "PBE0-D3(BJ)": -0.58, "r²SCAN-D4": -0.78, "LC-ωPBE-D3(BJ)": -0.46}, "agreement": "The 4 methods agree in sign, and span 0.43, or 123% of ωB97M-V's value. They share the structures and the model of the water, whose errors aren't in that spread.", "in_another_continuum": {"ωB97M-V in C-PCM": -0.28}}], "free_energy's_parts_kJ_per_mol, with H₂ as the reductant": {"ωB97M-V energy in a vacuum": 1306.3, "ωB97M-V SMD solvation": -138.8, "the protons' cited hydration": -1112.5, "B3LYP-D4 nuclear motion, with spin and symmetry": -20.9, "total with no outer waters": 34.1, "ωB97M-V change to the model with outer waters": 9.3, "total with 12 outer waters": 43.4}, "species": [{"species": "[MoOF₂(OH)(H₂O)₂]", "spin": "doublet", "spins_tried": ["doublet"], "ωB97M-V_⟨S²⟩": 0.756, "coordination_number": 6, "shape": "distorted octahedral", "opposite_each_other": ["F and H₂O", "F and OH", "H₂O and O"], "bonds_to_the_centre": [{"donor": "F", "B3LYP-D4_lengths_Å": [1.927, 1.963], "ωB97M-V_bond_orders": [0.6, 0.53]}, {"donor": "O", "B3LYP-D4_lengths_Å": [1.676], "ωB97M-V_bond_orders": [1.93]}, {"donor": "OH", "B3LYP-D4_lengths_Å": [1.941], "ωB97M-V_bond_orders": [0.74]}, {"donor": "H₂O", "B3LYP-D4_lengths_Å": [2.151, 2.391], "ωB97M-V_bond_orders": [0.33, 0.17]}], "ωB97M-V_charges_e": {"Mo": 1.88, "F, on average": -0.6, "H₂O, on average": 0.16, "OH": -0.46, "O": -0.54}, "ωB97M-V_spin_on_the_centre": 0.95, "most_positive_proton": {"on": "O", "ωB97M-V_charge_e": 0.451, "B3LYP-D4_bond_length_Å": 0.974}, "ωB97M-V_levels_eV": {"highest filled": -9.011, "lowest empty": 0.071}, "ωB97M-V_dipole_D": 14.89, "ωB97M-V_SMD_solvation_energy_kJ_per_mol": -179.5, "B3LYP-D4_zero_point_energy_kJ_per_mol": 183.5, "symmetry_number": 0.5, "searched": {"relaxations by the learned potential": 132, "constitutions ranked by DFT": 6, "forms that DFT began to relax": 7}, "other_forms": [{"form": "[MoOF₂(OH)(H₂O)]", "spin": "doublet", "shape": "trigonal bipyramidal", "donors": {"F": 2, "O": 1, "OH": 1, "H₂O": 1}, "free_energy_above_it_with_no_outer_waters_kJ_per_mol": {"ωB97M-V": 1.7, "PBE0-D3(BJ)": -3.9, "r²SCAN-D4": 2.5, "LC-ωPBE-D3(BJ)": -1.8}}], "B3LYP-D4_harmonic_wavenumbers_cm⁻¹": "112i 110 130 150 153 186 195 224 241 244 255 279 293 359 372 450 515 548 556 604 705 964 999 1569 1621 3712 3755 3758 3784 3835", "B3LYP-D4_atoms_Å": "Mo 0.000 0.000 0.000; F -0.399 -1.339 1.327; F 1.700 0.358 0.914; O 0.863 1.049 -1.668; O 1.537 -1.655 -0.785; O -1.132 -0.995 -1.222; O -0.944 1.287 0.513; H 2.478 -1.416 -0.778; H -1.137 -0.725 -2.155; H 0.669 0.742 -2.571; H 1.817 1.241 -1.634; H 1.365 -2.031 -1.663", "its_clusters_with_outer_waters": [{"hydrogen_bonds_given_to_the_outer_waters": 5, "hydrogen_bonds_taken_from_them": 4, "ωB97M-V_charge_on_them_e": 0.23, "B3LYP-D4_bonds_to_the_centre_Å": {"F": [1.941, 1.998], "O": [1.686], "OH": [1.941], "H₂O": [2.083, 2.341]}, "ωB97M-V_chemical_potential_less_that_with_no_outer_waters_kJ_per_mol": -21.7}], "the_first_cluster's_B3LYP-D4_atoms_Å": "Mo 0.000 0.000 0.000; F 0.110 -1.395 1.345; F 1.949 0.334 0.285; O 0.185 1.007 -1.814; O 0.989 -1.688 -1.286; O -1.612 -0.865 -0.648; O -0.605 1.287 0.906; H 1.971 -1.709 -1.452; H -2.230 -0.337 -1.209; H -0.506 0.858 -2.527; H 1.079 1.065 -2.305; H 0.574 -1.739 -2.183; O -4.590 -3.697 -1.616; H -3.603 -3.615 -1.675; H -4.757 -4.154 -0.778; O 2.358 1.152 -3.204; H 3.111 1.085 -2.574; H 2.376 0.309 -3.714; O -5.630 -1.164 -1.599; H -5.275 -2.090 -1.610; H -6.289 -1.137 -2.309; O 3.581 -1.884 -2.017; H 3.979 -1.028 -1.750; H 3.320 -1.758 -2.954; O -1.919 -3.264 -1.865; H -1.251 -3.846 -1.440; H -1.817 -2.408 -1.373; O -3.570 0.579 -1.974; H -3.571 1.260 -1.262; H -4.349 -0.016 -1.833; O -1.578 0.529 -3.723; H -2.428 0.585 -3.211; H -1.640 1.169 -4.449; O -0.308 -1.937 -3.725; H -0.802 -1.090 -3.810; H -0.922 -2.543 -3.251; O -3.163 2.428 0.033; H -2.328 2.092 0.411; H -3.790 2.419 0.772; O 2.302 -1.341 -4.447; H 2.499 -1.489 -5.384; H 1.386 -1.666 -4.302; O 4.150 0.704 -1.153; H 3.424 0.667 -0.490; H 4.874 1.207 -0.750; O 0.315 -4.307 -0.525; H 0.891 -4.908 -1.022; H 0.655 -3.406 -0.728"}, {"species": "[MoF₂(OH)₃(H₂O)]⁻", "spin": "triplet", "spins_tried": ["triplet", "singlet"], "ωB97M-V_⟨S²⟩": 2.008, "coordination_number": 6, "shape": "distorted octahedral", "opposite_each_other": ["F and F", "H₂O and OH", "OH and OH"], "bonds_to_the_centre": [{"donor": "F", "B3LYP-D4_lengths_Å": [2.022, 2.026], "ωB97M-V_bond_orders": [0.47, 0.46]}, {"donor": "OH", "B3LYP-D4_lengths_Å": [1.928, 1.97, 1.97], "ωB97M-V_bond_orders": [0.82, 0.71, 0.71]}, {"donor": "H₂O", "B3LYP-D4_lengths_Å": [2.335], "ωB97M-V_bond_orders": [0.21]}], "ωB97M-V_charges_e": {"Mo": 1.74, "F, on average": -0.7, "H₂O": 0.12, "OH, on average": -0.49}, "ωB97M-V_spin_on_the_centre": 1.85, "most_positive_proton": {"on": "O", "ωB97M-V_charge_e": 0.428, "B3LYP-D4_bond_length_Å": 0.971}, "ωB97M-V_levels_eV": {"highest filled": -7.825, "lowest empty": 0.728}, "ωB97M-V_dipole_D": 6.4, "ωB97M-V_SMD_solvation_energy_kJ_per_mol": -318.3, "B3LYP-D4_zero_point_energy_kJ_per_mol": 176.0, "symmetry_number": 2, "searched": {"relaxations by the learned potential": 528, "constitutions ranked by DFT": 30, "forms that DFT began to relax": 27}, "other_forms": [{"form": "[MoF₂(OH)₃]⁻", "spin": "triplet", "shape": "trigonal bipyramidal", "donors": {"F": 2, "OH": 3}, "free_energy_above_it_with_no_outer_waters_kJ_per_mol": {"ωB97M-V": -9.7, "PBE0-D3(BJ)": -16.5, "r²SCAN-D4": -9.7, "LC-ωPBE-D3(BJ)": -13.4}}, {"form": "[MoOF₂(OH)(H₂O)]⁻", "spin": "singlet", "shape": "trigonal bipyramidal", "donors": {"F": 2, "H₂O": 1, "O": 1, "OH": 1}, "free_energy_above_it_with_no_outer_waters_kJ_per_mol": {"ωB97M-V": 31.7, "PBE0-D3(BJ)": 45.7, "r²SCAN-D4": 64.2, "LC-ωPBE-D3(BJ)": 49.8}}], "B3LYP-D4_harmonic_wavenumbers_cm⁻¹": "90 134 151 156 164 174 202 204 216 224 258 356 402 408 444 463 464 530 562 573 621 733 736 782 1550 3740 3748 3758 3759 3830", "B3LYP-D4_atoms_Å": "Mo 0.000 0.000 0.000; F -0.081 0.192 -2.011; F 0.098 -0.191 2.014; O 2.323 0.209 -0.092; O -1.920 -0.171 0.037; O 0.273 1.941 0.201; O 0.604 -1.866 -0.182; H 2.765 -0.481 -0.613; H 2.635 1.057 -0.448; H -2.291 -0.293 0.928; H 0.352 2.234 1.123; H 0.743 -2.322 0.664", "forms_compared_with_outer_waters": {"about": "Each is from its own search, and as DFT left it. Their free energies are by ωB97M-V and the learned potential's vibrations, and are unsure by about 10 kJ/mol. ", "forms": [{"form": "[MoF₂(OH)₃(H₂O)]⁻", "spin": "triplet", "shape": "octahedral", "donors": {"F": 2, "H₂O": 1, "OH": 3}, "free_energy_kJ_per_mol": 0}, {"form": "[MoF₂(OH)₃]⁻", "spin": "triplet", "shape": "trigonal bipyramidal", "donors": {"F": 2, "OH": 3}, "free_energy_kJ_per_mol": 13}]}, "its_clusters_with_outer_waters": [{"hydrogen_bonds_given_to_the_outer_waters": 5, "hydrogen_bonds_taken_from_them": 9, "ωB97M-V_charge_on_them_e": -0.27, "B3LYP-D4_bonds_to_the_centre_Å": {"F": [2.047, 2.053], "OH": [1.895, 1.979, 1.984], "H₂O": [2.332]}, "ωB97M-V_chemical_potential_less_that_with_no_outer_waters_kJ_per_mol": -19.4}], "the_first_cluster's_B3LYP-D4_atoms_Å": "Mo 0.000 0.000 0.000; F -0.146 0.514 -1.982; F 0.161 -0.416 1.997; O 2.331 0.088 -0.011; O -1.887 -0.169 0.031; O 0.298 1.915 0.402; O 0.497 -1.835 -0.565; H 2.671 -0.454 -0.764; H 2.652 1.005 -0.186; H -2.282 -0.734 0.748; H 0.494 2.121 1.341; H 0.815 -2.460 0.127; O 3.217 -1.537 2.091; H 2.968 -0.889 1.394; H 4.169 -1.675 1.977; O 2.670 -1.565 -2.159; H 1.827 -1.847 -1.718; H 3.273 -2.320 -2.090; O 2.631 2.685 -0.903; H 1.732 2.630 -0.507; H 2.529 2.265 -1.787; O -3.449 -3.647 -0.484; H -2.694 -3.450 -1.102; H -3.404 -4.602 -0.325; O 0.835 1.877 3.223; H 0.645 0.951 2.956; H 1.790 1.898 3.386; O -2.977 -2.039 1.712; H -2.191 -2.410 2.175; H -3.159 -2.668 0.973; O -0.606 -2.748 3.028; H -0.319 -1.844 2.767; H 0.024 -3.306 2.528; O 2.152 1.117 -3.217; H 2.605 0.275 -3.023; H 1.252 0.953 -2.854; O 1.525 -3.568 1.380; H 2.228 -2.935 1.672; H 1.989 -4.354 1.057; O -1.112 3.818 -0.951; H -0.599 3.131 -0.459; H -0.436 4.374 -1.366; O -1.982 -0.683 -3.518; H -1.308 -0.186 -2.999; H -1.666 -0.655 -4.433; O -1.385 -3.038 -2.135; H -1.662 -2.283 -2.702; H -0.685 -2.644 -1.556"}], "notes_on_the_results": {"doubts": ["[MoOF₂(OH)(H₂O)₂]: It has an imaginary wavenumber of 112i cm⁻¹, which was counted as real, so it may not be a minimum."]}, "run_times": ["a search by a learned potential (OrbMol-v2, with a cheap continuum), with single points and forces by B3LYP-D4 in C-PCM water in PySCF, 3 runs (12 atoms): 137 to 209 s each on 8 vCPUs (AMD EPYC, Intel Xeon).", "relaxation of the likeliest forms by B3LYP-D4 in C-PCM water, in PySCF, 6 runs (12 atoms): 94 to 439 s each on 8 vCPUs (AMD EPYC, Intel Xeon).", "a search by a learned potential (OrbMol-v2, with a cheap continuum), with single points by B3LYP-D4 in C-PCM water in PySCF (3 atoms): 18 s on 8 vCPUs (AMD EPYC).", "relaxation of the likeliest forms by B3LYP-D4 in C-PCM water, in PySCF (3 atoms): 17 s on 4 vCPUs (AMD EPYC).", "vibrations by B3LYP-D4 in C-PCM water, in PySCF, 5 runs (2 to 9 atoms): 5 to 229 s each on 4 vCPUs (AMD EPYC, Intel Xeon).", "def2-TZVPD single points in PySCF, in four functionals in SMD water, and in ωB97M-V also in C-PCM and a vacuum, 12 runs (2 to 12 atoms): 5 to 460 s each on 4 vCPUs (AMD EPYC, Intel Xeon).", "vibrations by B3LYP-D4 in C-PCM water, in PySCF, 2 runs (12 atoms): 110 to 113 s each on 16 vCPUs (AMD EPYC).", "a search of outer waters by a learned potential (OrbMol-v2, with a cheap continuum), 3 runs (45 to 48 atoms): 729 to 889 s each on 32 vCPUs (AMD EPYC).", "relaxation with outer waters by B3LYP-D4 in C-PCM water, in PySCF, 6 runs (45 to 48 atoms): 981 to 1,314 s each on 16 vCPUs (AMD EPYC, Intel Xeon).", "a search of outer waters by a learned potential (OrbMol-v2, with a cheap continuum), with a closed-shell stand-in for the centre, 3 runs (45 to 48 atoms): 1,176 to 1,315 s each on 32 vCPUs (AMD EPYC).", "vibrations with outer waters by B3LYP-D4 in C-PCM water, in PySCF, 4 runs (48 atoms): 1,633 to 2,100 s each on 32 vCPUs (AMD EPYC, Intel Xeon).", "def2-TZVPD single points in PySCF, in three functionals in SMD water, 3 runs (45 to 48 atoms): 1,046 to 1,307 s each on 16 vCPUs (AMD EPYC, Intel Xeon).", "a search by a learned potential (OrbMol-v2, with a cheap continuum and a closed-shell stand-in for the centre), with single points and forces by B3LYP-D4 in C-PCM water in PySCF, 2 runs (12 atoms): 127 to 219 s each on 8 vCPUs (AMD EPYC, Intel Xeon).", "relaxation by B3LYP-D4 in C-PCM water, in PySCF (2 atoms): 17 s on 4 vCPUs (AMD EPYC)."]}